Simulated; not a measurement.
{"formula": "Cs3Bi2PuS6", "space_group": "C2/m", "property": "magnetic ground state among collinear orders", "method": {"name": "r²SCAN+rVV10", "program": "dft", "known_error": "On compounds of Ce, Yb and the actinides in our tests, it told rightly whether a magnet has a net moment or is an antiferromagnet in 29 of 41, and gave moments to 30 of 43 that have no magnetic order."}, "notes": ["The moments are spins alone, and a site's is that within a sphere whose radius is about 0.4 of its atom's shortest bond.", "The values with spin–orbit coupling rest on a further run, with no atom moved and the spins started along c. All the others leave it out. A small change in an actinide's spin doesn't show that the coupling matters little.", "A partly filled 5f shell has several states in r²SCAN, and a calculation can end in one that is up to 0.1 eV per atom above the lowest, with another gap and another ranking of the magnetic orders.", "The moments on plutonium are the spins alone, without the orbital moment, which opposes the spin and is usually as large or larger. The real moments on plutonium, and their order, may be quite different, or they may vanish. With five 5f electrons plutonium's real moment is about 1 μB at most, and with six it is zero, so a larger spin here doesn't mean a larger real moment.", "r²SCAN puts the filled 5f levels of plutonium too high and the empty ones too low, so the real gap may be much wider than r²SCAN's.", "The ground state's two gaps alone don't show whether spin–orbit coupling has inverted the bands.", "With spin–orbit coupling a gap in r²SCAN+rVV10 is usually too narrow, unless the bands are inverted, so it needn't be nearer the real one than the gap without."], "caution": "Some of these results are doubtful; see the notes after them.", "values": {"magnetic_order": "ferromagnetic", "kind_of_order_is_decided_in_this_method": false, "net_moment_μB_per_formula_unit": 5.0, "magnetisation_T": 0.16, "site_moments_μB": {"Pu": 4.75}, "with_spin_orbit": {"sizes_of_spin_moments_μB": {"Pu": 4.57}, "net_spin_moment_μB_per_formula_unit": 4.85}, "without_it_on_the_same_k_points": {"sizes_of_spin_moments_μB": {"Pu": 4.75}, "net_spin_moment_μB_per_formula_unit": 5.0}, "list_of_orders": null}, "structure": {"cell": {"a": 7.235, "b": 12.5, "c": 8.368, "beta": 106.82}, "sites": [["Cs", "2a", 0, 0, 0], ["Cs", "4g", 0, 0.3311, 0], ["Bi", "4h", 0, 0.1665, 0.5], ["Pu", "2d", 0, 0.5, 0.5], ["S", "4i", 0.2318, 0, 0.6905], ["S", "8j", 0.2283, 0.3349, 0.6881]], "relaxed_in": "r²SCAN+rVV10", "starting_structure": "a calculated one from the Alexandria database"}, "ground_state": {"method": "r²SCAN+rVV10", "program": "dft", "energy_above_hull_meV_per_atom": 0}, "notes_on_the_results": {"notes": ["The magnetic order is undecided, since the lowest states are too close to rank with confidence. One of them has opposed spins and no net moment, and the values are for another.", "No state is clearly lower than this one, of those found from six collinear starts. With the two compared states relaxed and with the full k-points, the best other state lies 0.1 meV per Pu lower. That is so slight that parallel spins are shown by convention.", "The rougher runs and the final ones disagree by far more than their k-points explain, so they probably reached different fillings of the orbitals. So the differences from parallel spins in rougher runs aren't couplings of the spins, and the order is in doubt.", "A run with spin–orbit coupling can settle in several states, so it was started both afresh and from the saved density of a run without the coupling. The start from the density gives the values with the coupling, since it ended 14 meV per Pu atom below the fresh start, which had a gap of 0.44 eV. These starts can't rule out a still lower state. Each run that read the density was on the DFT code, and its time includes a repeat of the run that saved it."]}}